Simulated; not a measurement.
{"formula": "CoAuS2", "space_group": "R-3m", "property": "dielectric response", "method": {"name": "r²SCAN perturbation theory, at 0 K", "program": "dft", "known_error": "In our tests against measurements, in r²SCAN, electronic permittivities over 5, in transition metals' compounds, were typically 16% too high (12 crystals), and static ones under 20 in those compounds were 13% off (10, mostly measured at room temperature)."}, "notes": ["In our tests on crystals that have gaps under 1.5 eV and no Pb or Bi, the electronic permittivity was up to 40% off.", "The indices and the reflectance, at normal incidence, hold well below the gap and above the vibrations, and the polarisability is by Clausius and Mossotti's relation. A single permittivity is a mean over directions, and the single index and the reflectance follow from the mean electronic permittivity. The principal indices are listed lowest first, and the birefringence is their spread.", "Tensors have x along a and y in the plane of a and b, and a Born tensor is that of the atom at its site's listed position, with a row for each direction of the field.", "The listed frequencies are harmonic, at Γ and transverse, with each degenerate set given once. Stability away from Γ wasn't calculated.", "The values leave out spin–orbit coupling.", "The remaining notes are on the crystal's structure and ground state.", "With spin–orbit coupling a gap in r²SCAN is usually too narrow, so it needn't be nearer the real one than the gap without."], "caution": "Some of these results are doubtful; see the notes after them.", "structure": {"cell": {"a": 3.358, "c": 20.705}, "sites": [["Co", "3a", 0, 0, 0], ["Au", "3b", 0, 0, 0.5], ["S", "6c", 0, 0, 0.3883]], "relaxed_in": "r²SCAN", "starting_structure": "a calculated one from the Open Quantum Materials Database"}, "values": {"static_permittivity": 13.7, "electronic_permittivity": 13.6, "ionic_permittivity": 0.14, "refractive_index": 3.69, "principal_refractive_indices": [3.672, 3.672, 3.724], "birefringence": 0.053, "reflectance_below_the_gap": 0.329, "electronic_polarisability_Å3_per_formula_unit": 13.0, "static_permittivity_tensor": [[13.5, 0, 0], [0, 13.5, 0], [0, 0, 14.1]], "electronic_permittivity_tensor": [[13.5, 0, 0], [0, 13.5, 0], [0, 0, 13.9]], "born_charges_e": [{"site": "Co", "mean": -0.22, "tensor": [[0.27, 0, 0], [0, 0.27, 0], [0, 0, -1.2]]}, {"site": "Au", "mean": -0.03, "tensor": [[-0.22, 0, 0], [0, -0.22, 0], [0, 0, 0.35]]}, {"site": "S", "mean": 0.12, "tensor": [[-0.03, 0, 0], [0, -0.03, 0], [0, 0, 0.43]]}], "infrared_active_frequencies_cm-1": [93, 210, 416, 428], "permittivity_that_each_adds": [0.04, 0.06, 0.0, 0.03], "other_optical_frequencies_cm-1": [295, 439], "highest_polar_longitudinal_frequency_cm-1": 430}, "ground_state": {"method": "r²SCAN", "program": "dft", "energy_above_hull_meV_per_atom": 0, "magnetic_order": "none"}, "notes_on_the_results": {"notes": ["The k-mesh may be coarse for the vibrations. It wasn't refined further, since a small error in their forces would change the static permittivity by under 4%.", "The least direct gap is only 1.39 eV in r²SCAN, whose gaps are usually too narrow, so the electronic permittivity and the figures that grow with it may be too large. In our tests r²SCAN's ε∞ was 7% above measurement in GaAs, but 29% in Cu₂O, whose band edge has d states.", "Of the 0.14 that the ions add to the mean permittivity, 0.06 comes from the vibration at 210 cm⁻¹ (kinetic energy 57% Co and 34% Au), 0.04 from that at 93 cm⁻¹ (38% Au, 36% Co and 26% S) and 0.03 from that at 428 cm⁻¹ (71% S and 25% Co). The polar vibrations' mean frequency, weighted by what each adds and taken over inverse squares, is 146 cm⁻¹.", "The lowest optical vibration's kinetic energy is 38% Au, 36% Co and 26% S, and the highest one's 100% S.", "The structure's symmetry forbids piezoelectricity.", "The remaining notes are on the crystal's structure and ground state.", "At its size, the gap in r²SCAN is typically 20 to 40% too narrow, by our tests, and can be under half the real one."]}, "run_times": {"this_property": ["r²SCAN DFPT Γ-point phonons, permittivity and Born charges with their ground state (4 atoms, 432 k-points, further k-points of its own for the field's response): 16 s on 16 vCPUs (AMD EPYC)."]}}